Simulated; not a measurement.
{"material": "monolayer PdS₂ on 1T-TaSe₂", "family": "contacts to monolayer semiconductors", "design": {"channel": "PdS2", "contact": "1T-TaSe2", "face": null}, "system": "monolayer PdS₂ on 1T-TaSe₂", "channel": "PdS₂", "contact": "1T-TaSe₂", "contact_structure": "1T", "contact_face": "(0001)", "method": "One unstrained sheet on a slab of the contact, relaxed in r²SCAN+rVV10 by our DFT code, with 0.1 eV of Gaussian smearing, from a structure that the learned potential PET-MAD had chosen and relaxed. The Fermi level and the electrostatic potential are from r²SCAN+rVV10 single points in our DFT code. The work of separation is from r²SCAN+rVV10 single points on the whole and its two parts, in our DFT code. The free sheet's HSE06 band edges, from our DFT code, with corrections for spin–orbit coupling and the k-mesh from r²SCAN+rVV10 in VASP 6.6.1 (our patched build), are placed by the electrostatic potential at the sheet's innermost atoms. The values are the cells' weighted mean. The contact's top face has distorted and its underside hasn't, so the change in the vacuum level is counted from that top face, with the sheet removed and the contact's atoms left in place. That face's work function is from a single point on each bare slab, in r²SCAN+rVV10 in our DFT code, and wasn't checked against experiment.", "check_against_measurements": {"summary": "Against published spectra of 18 monolayers on clean conductors (such as those of Bruix et al.), hole barriers were 0.20 eV off (root mean square, and 0.64 at worst), and the change from one channel to another 0.13 eV off, while three monolayer transistors' electron barriers (Xing et al. and Liu et al.) were 0.16 to 0.63 eV under the calculated ones. The change from one contact to another is much less sure: in those spectra it was 0.23 eV off, no better than predicting no change (0.20), and in devices, mostly of thicker flakes that were calculated as one sheet, it was 0.34 eV off against 0.42, a gain that rests on one laboratory's series, with only 5 of 14 large calculated changes measured at half their size or more. One more measured contact gave no result, as its relaxation didn't settle. A later comparison, with one spectrum each of MoSSe, WSSe, PtTe₂, phosphorene, arsenene and PbI₂ (such as that of Sakano et al.), was worse: their hole barriers were 0.38 eV off (0.73 for phosphorene), and a change of channel 0.41 eV, against 0.73 for predicting none. Beyond those, only the dichalcogenides of Mo and W, PtSe₂, InSe and GaSe were compared. The other properties, the metallic compounds and most of the other contacts weren't.", "properties": {"electron barrier": {"bar": "missed, with an error of 0.23 eV in a change of contact in spectra, against 0.20 for predicting no change, though it met the bar in devices and, over all the spectra, for a change of channel", "least_change_taken_as_resolved": "0.45 eV"}, "hole barrier": {"bar": "missed, with an error of 0.23 eV in a change of contact in spectra, against 0.20 for predicting no change, though it met the bar in devices and, over all the spectra, for a change of channel", "least_change_taken_as_resolved": "0.45 eV"}}, "failed": {"a barrier's change between two contacts, against spectra": "an error in a change of 0.23 eV, against a bar of 0.40 and 0.20 for predicting no change, though it beat that against devices"}}, "limits": "This is an ideal, clean and static contact to an undoped sheet, unlike a metal that is evaporated straight onto one. The free sheet's edges are moved rigidly, which leaves out the contact's screening of the gap and the mixing of their states. Barriers read from transistors can be far lower. Only pure Fe, Co and Ni have spin, and no charge density wave is looked for, though a contact's free top layer can relax into one. The sheet can shift one thin slab's work function by up to about 0.3 eV.", "definitions": "The electron barrier is the sheet's conduction edge less the Fermi level, and the hole barrier the Fermi level less its valence edge. The spacing is between the two facing planes of atoms. The work of separation parts the two without letting either relax.", "free_sheet": {"structure": "pentagonal", "lattice_A": [5.407, 5.526], "ionisation_energy_eV": 6.224, "electron_affinity_eV": 3.987}, "values": {"electron_barrier_eV": 1.067, "hole_barrier_eV": 1.17, "work_function_of_slab_underside_eV": 4.834, "work_function_of_bare_top_face_eV": 5.134, "vacuum_level_change_on_adding_sheet_eV": -0.053, "rigid_work_of_separation_J_per_m2": 0.281, "spacing_between_outer_planes_A": 3.165}, "cells": [{"contact_thickness": "2 layers", "contact_strains": [0.0236, -0.0212], "area_A2": 179.28, "weight": 1, "values": {"electron_barrier_eV": 1.067, "hole_barrier_eV": 1.17, "work_function_of_slab_underside_eV": 4.834, "work_function_of_bare_top_face_eV": 5.134, "vacuum_level_change_on_adding_sheet_eV": -0.053, "rigid_work_of_separation_J_per_m2": 0.281, "spacing_between_outer_planes_A": 3.165}, "largest_force_eV_per_A": 0.037, "structure_from_learned_potential": {"cell_A": [[5.407, 11.052, 0.0], [-10.814, 11.052, 0.0], [0.0, 0.0, 28.321]], "symbols": ["S", "S", "Pd", "Pd", "S", "S", "S", "S", "Pd", "Pd", "S", "S", "S", "S", "Pd", "Pd", "S", "S", "S", "S", "Pd", "Pd", "S", "S", "S", "S", "Pd", "Pd", "S", "S", "S", "S", "Pd", "Pd", "S", "S", "Se", "Se", "Se", "Se", "Se", "Se", "Se", "Se", "Se", "Se", "Se", "Se", "Se", "Se", "Se", "Se", "Se", "Ta", "Ta", "Ta", "Ta", "Ta", "Ta", "Ta", "Ta", "Ta", "Ta", "Ta", "Ta", "Ta", "Ta", "Ta", "Ta", "Ta", "Se", "Se", "Se", "Se", "Se", "Se", "Se", "Se", "Se", "Se", "Se", "Se", "Se", "Se", "Se", "Se", "Se", "Se", "Se", "Se", "Se", "Se", "Se", "Se", "Se", "Se", "Se", "Se", "Se", "Se", "Se", "Se", "Se", "Se", "Ta", "Ta", "Ta", "Ta", "Ta", "Ta", "Ta", "Ta", "Ta", "Ta", "Ta", "Ta", "Ta", "Ta", "Ta", "Ta", "Ta", "Se", "Se", "Se", "Se", "Se", "Se", "Se", "Se", "Se", "Se", "Se", "Se", "Se", "Se", "Se", "Se", "Se"], "positions_A": [[-6.647, 7.628, 21.191], [-5.045, 10.38, 21.169], [-4.496, 8.225, 20.523], [-1.798, 10.986, 20.575], [-3.93, 11.601, 19.898], [-2.33, 8.826, 19.911], [-6.629, 13.135, 21.224], [-5.026, 15.902, 21.235], [-4.489, 13.755, 20.541], [-1.798, 16.521, 20.554], [-3.955, 17.13, 19.93], [-2.329, 14.357, 19.922], [-6.622, 18.67, 21.321], [-5.031, 21.443, 21.255], [-4.495, 19.284, 20.588], [-1.793, 22.048, 20.535], [-3.954, 22.663, 19.944], [-2.355, 19.888, 19.906], [-1.234, 2.09, 21.293], [0.343, 4.852, 21.304], [0.908, 2.708, 20.615], [3.623, 5.468, 20.644], [1.468, 6.079, 20.05], [3.062, 3.324, 19.983], [-1.268, 7.623, 21.25], [0.33, 10.382, 21.317], [0.902, 8.23, 20.666], [3.614, 10.988, 20.65], [1.45, 11.582, 20.03], [3.062, 8.828, 20.052], [-1.264, 13.144, 21.249], [0.338, 15.916, 21.255], [0.896, 13.749, 20.63], [3.607, 16.51, 20.61], [1.458, 17.104, 19.953], [3.049, 14.346, 20.013], [-6.011, 7.191, 16.864], [-7.312, 10.418, 16.719], [-8.601, 13.762, 16.686], [0.035, 0.049, 16.583], [-1.308, 3.408, 16.703], [-2.604, 6.581, 16.888], [-3.932, 9.81, 16.715], [-5.146, 13.094, 16.972], [-6.478, 16.306, 16.702], [0.796, 5.958, 16.683], [-0.392, 9.225, 16.589], [-1.615, 12.501, 16.691], [-2.84, 15.652, 16.722], [-4.104, 18.832, 16.67], [3.094, 8.528, 16.567], [1.932, 11.885, 16.631], [0.628, 15.075, 16.91], [-4.138, 7.629, 15.092], [-5.462, 11.346, 15.135], [-6.542, 14.22, 15.098], [-8.622, 11.823, 15.092], [0.608, 3.957, 15.041], [-0.981, 7.14, 15.06], [-2.209, 10.613, 15.154], [-3.447, 13.68, 15.151], [-4.511, 16.639, 15.147], [2.632, 6.385, 15.038], [1.492, 10.04, 15.018], [0.32, 13.391, 15.07], [-0.736, 16.33, 15.094], [-7.367, 8.319, 15.078], [-5.671, 19.981, 15.108], [4.005, 12.578, 15.072], [-3.054, 4.736, 15.091], [-5.658, 9.159, 13.521], [-6.958, 12.379, 13.299], [-8.247, 15.555, 13.416], [0.427, 1.95, 13.412], [-1.024, 5.22, 13.441], [-2.304, 8.56, 13.468], [-3.564, 11.771, 13.384], [-4.78, 14.938, 13.323], [-6.071, 18.126, 13.506], [1.182, 7.865, 13.547], [-0.097, 11.205, 13.515], [-1.349, 14.376, 13.5], [-2.548, 17.504, 13.538], [-9.16, 9.726, 13.584], [3.538, 10.431, 13.542], [2.262, 13.726, 13.478], [-4.468, 5.893, 13.253], [-6.043, 7.151, 10.259], [-7.315, 10.402, 10.259], [-8.588, 13.653, 10.259], [0.0, 0.0, 10.259], [-1.272, 3.251, 10.259], [-2.544, 6.501, 10.259], [-3.817, 9.752, 10.259], [-5.089, 13.002, 10.259], [-6.361, 16.253, 10.259], [0.954, 5.851, 10.259], [-0.318, 9.102, 10.259], [-1.59, 12.352, 10.259], [-2.862, 15.603, 10.259], [-4.135, 18.854, 10.259], [3.181, 8.452, 10.259], [1.908, 11.702, 10.259], [0.636, 14.953, 10.259], [-4.135, 7.802, 8.63], [-5.407, 11.052, 8.63], [-6.679, 14.303, 8.63], [-8.906, 11.702, 8.63], [0.636, 3.901, 8.63], [-0.636, 7.151, 8.63], [-1.908, 10.402, 8.63], [-3.181, 13.653, 8.63], [-4.453, 16.903, 8.63], [2.862, 6.501, 8.63], [1.59, 9.752, 8.63], [0.318, 13.002, 8.63], [-0.954, 16.253, 8.63], [-7.633, 8.452, 8.63], [-5.725, 20.154, 8.63], [3.817, 12.352, 8.63], [-2.862, 4.551, 8.63], [-5.725, 9.102, 7.0], [-6.997, 12.352, 7.0], [-8.27, 15.603, 7.0], [0.318, 1.95, 7.0], [-0.954, 5.201, 7.0], [-2.226, 8.452, 7.0], [-3.499, 11.702, 7.0], [-4.771, 14.953, 7.0], [-6.043, 18.204, 7.0], [1.272, 7.802, 7.0], [0.0, 11.052, 7.0], [-1.272, 14.303, 7.0], [-2.544, 17.553, 7.0], [-9.224, 9.752, 7.0], [3.499, 10.402, 7.0], [2.226, 13.653, 7.0], [-4.453, 5.851, 7.0]]}, "structure_after_dft": {"cell_A": [[5.407, 11.052, 0.0], [-10.814, 11.052, 0.0], [0.0, 0.0, 28.321]], "symbols": ["S", "S", "Pd", "Pd", "S", "S", "S", "S", "Pd", "Pd", "S", "S", "S", "S", "Pd", "Pd", "S", "S", "S", "S", "Pd", "Pd", "S", "S", "S", "S", "Pd", "Pd", "S", "S", "S", "S", "Pd", "Pd", "S", "S", "Se", "Se", "Se", "Se", "Se", "Se", "Se", "Se", "Se", "Se", "Se", "Se", "Se", "Se", "Se", "Se", "Se", "Ta", "Ta", "Ta", "Ta", "Ta", "Ta", "Ta", "Ta", "Ta", "Ta", "Ta", "Ta", "Ta", "Ta", "Ta", "Ta", "Ta", "Se", "Se", "Se", "Se", "Se", "Se", "Se", "Se", "Se", "Se", "Se", "Se", "Se", "Se", "Se", "Se", "Se", "Se", "Se", "Se", "Se", "Se", "Se", "Se", "Se", "Se", "Se", "Se", "Se", "Se", "Se", "Se", "Se", "Se", "Ta", "Ta", "Ta", "Ta", "Ta", "Ta", "Ta", "Ta", "Ta", "Ta", "Ta", "Ta", "Ta", "Ta", "Ta", "Ta", "Ta", "Se", "Se", "Se", "Se", "Se", "Se", "Se", "Se", "Se", "Se", "Se", "Se", "Se", "Se", "Se", "Se", "Se"], "positions_A": [[-6.61, 7.576, 21.101], [-5.009, 10.325, 21.063], [-4.471, 8.174, 20.409], [-1.768, 10.938, 20.468], [-3.895, 11.559, 19.791], [-2.31, 8.786, 19.785], [-6.588, 13.079, 21.15], [-4.983, 15.848, 21.168], [-4.458, 13.71, 20.452], [-1.766, 16.475, 20.459], [-3.928, 17.085, 19.847], [-2.302, 14.316, 19.821], [-6.579, 18.621, 21.258], [-4.999, 21.398, 21.162], [-4.463, 19.241, 20.509], [-1.751, 22.002, 20.444], [-3.913, 22.62, 19.848], [-2.327, 19.843, 19.818], [-1.202, 2.044, 21.18], [0.359, 4.798, 21.185], [0.94, 2.662, 20.51], [3.669, 5.423, 20.585], [1.523, 6.036, 19.967], [3.103, 3.285, 19.914], [-1.246, 7.566, 21.117], [0.345, 10.319, 21.226], [0.928, 8.18, 20.573], [3.648, 10.943, 20.56], [1.479, 11.53, 19.952], [3.092, 8.781, 19.987], [-1.243, 13.091, 21.156], [0.363, 15.862, 21.165], [0.914, 13.698, 20.54], [3.634, 16.459, 20.476], [1.476, 17.048, 19.839], [3.058, 14.293, 19.9], [-6.034, 7.249, 16.862], [-7.349, 10.489, 16.736], [-8.635, 13.802, 16.674], [-0.002, 0.091, 16.531], [-1.309, 3.466, 16.655], [-2.604, 6.632, 16.878], [-3.976, 9.835, 16.679], [-5.175, 13.151, 17.003], [-6.477, 16.348, 16.703], [0.801, 6.0, 16.654], [-0.401, 9.283, 16.532], [-1.648, 12.536, 16.66], [-2.849, 15.692, 16.67], [-4.131, 18.866, 16.664], [3.042, 8.595, 16.565], [1.908, 11.949, 16.641], [0.619, 15.119, 16.912], [-4.136, 7.627, 15.059], [-5.504, 11.439, 15.129], [-6.552, 14.241, 15.106], [-8.655, 11.863, 15.061], [0.634, 4.008, 15.008], [-0.985, 7.2, 15.038], [-2.247, 10.625, 15.145], [-3.518, 13.696, 15.128], [-4.529, 16.685, 15.121], [2.648, 6.441, 15.015], [1.512, 10.179, 14.959], [0.301, 13.436, 15.054], [-0.704, 16.404, 15.079], [-7.39, 8.431, 15.066], [-5.747, 19.953, 15.134], [3.975, 12.634, 15.047], [-3.115, 4.828, 15.039], [-5.667, 9.219, 13.522], [-6.982, 12.423, 13.271], [-8.266, 15.614, 13.38], [0.389, 2.002, 13.38], [-1.038, 5.269, 13.425], [-2.318, 8.599, 13.428], [-3.598, 11.812, 13.357], [-4.82, 14.973, 13.298], [-6.079, 18.172, 13.45], [1.169, 7.927, 13.556], [-0.13, 11.271, 13.484], [-1.388, 14.43, 13.517], [-2.564, 17.569, 13.546], [-9.198, 9.771, 13.6], [3.53, 10.473, 13.497], [2.218, 13.789, 13.44], [-4.506, 5.945, 13.184], [-6.043, 7.151, 10.354], [-7.315, 10.402, 10.354], [-8.588, 13.653, 10.354], [0.0, 0.0, 10.354], [-1.272, 3.251, 10.354], [-2.544, 6.501, 10.354], [-3.817, 9.752, 10.354], [-5.089, 13.002, 10.354], [-6.361, 16.253, 10.354], [0.954, 5.851, 10.354], [-0.318, 9.102, 10.354], [-1.59, 12.352, 10.354], [-2.862, 15.603, 10.354], [-4.135, 18.854, 10.354], [3.181, 8.452, 10.354], [1.908, 11.702, 10.354], [0.636, 14.953, 10.354], [-4.135, 7.802, 8.726], [-5.407, 11.052, 8.726], [-6.679, 14.303, 8.726], [-8.906, 11.702, 8.726], [0.636, 3.901, 8.726], [-0.636, 7.151, 8.726], [-1.908, 10.402, 8.726], [-3.181, 13.653, 8.726], [-4.453, 16.903, 8.726], [2.862, 6.501, 8.726], [1.59, 9.752, 8.726], [0.318, 13.002, 8.726], [-0.954, 16.253, 8.726], [-7.633, 8.452, 8.726], [-5.725, 20.154, 8.726], [3.817, 12.352, 8.726], [-2.862, 4.551, 8.726], [-5.725, 9.102, 7.089], [-6.997, 12.352, 7.089], [-8.27, 15.603, 7.089], [0.318, 1.95, 7.089], [-0.954, 5.201, 7.089], [-2.226, 8.452, 7.089], [-3.499, 11.702, 7.089], [-4.771, 14.953, 7.089], [-6.043, 18.204, 7.089], [1.272, 7.802, 7.089], [0.0, 11.052, 7.089], [-1.272, 14.303, 7.089], [-2.544, 17.553, 7.089], [-9.224, 9.752, 7.089], [3.499, 10.402, 7.089], [2.226, 13.653, 7.089], [-4.453, 5.851, 7.089]]}}], "notes_on_the_results": {"notes": ["the contact's top layer has distorted, by up to 0.34 Å, as in a charge density wave that fits this cell or by the sheet's pull, while the slab's bottom was held flat, so the barriers include any change that this makes in the contact"]}, "run_times": ["starting structure from the learned potential PET-MAD (138 atoms): 146 s on 16 vCPUs (AMD EPYC).", "r²SCAN+rVV10 relaxation in our DFT code (138 atoms): 2,441 s on 60 vCPUs (AMD EPYC).", "r²SCAN+rVV10 single point in our DFT code (138 atoms): 262 s on 60 vCPUs (AMD EPYC).", "r²SCAN+rVV10 single points on the whole and its two parts in our DFT code (138 atoms): 530 s on 60 vCPUs (AMD EPYC).", "single point in r²SCAN+rVV10, in our DFT code (102 atoms): 337 s on 32 vCPUs (Intel Xeon)."]}